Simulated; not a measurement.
{"formula": "BaPt2Zn2", "space_group": "I4/mmm", "property": "optical response and colour of a metal", "method": {"name": "r²SCAN", "program": "dft", "known_error": "In our tests on 21 metals, its reflectance near 633 nm missed the measured one by 4 percentage points in the median, but by 19 to 28 in copper, TiN and AuAl₂, and in an earlier test by 38 in VN."}, "notes": ["The spectrum is that of independent particles, without local fields or spin–orbit coupling. The free electrons' damping isn't calculated, but taken as 0.1 eV. The transitions between bands are smeared by 0.1 eV, and their lifetimes, which would smooth peaks and dips, are left out.", "A reflectance is a flat surface's at normal incidence, and the colour is that of its mirror reflection in daylight. They and ε are means over polarisations. The film is free-standing and has that mean ε, and the sunlight is AM1.5G. The sphere is far smaller than the wavelength, and a value for a range is a mean over photon energy. The dip is the lowest clear local minimum from 390 to 750 nm, and its place is only rough.", "The lowest plasmon is taken as the first energy at which ε₁ rises through zero with an ε₂ under 2, or under 5 if that zero is sharp. The strongest peak of energy loss can lie far higher. Over 8 eV ε₁ often grazes zero, so the plasmon can be many eV wide, and another zero could have counted. Its energy hasn't been tested against measurement."], "structure": {"cell": {"a": 4.357, "c": 11.008}, "sites": [["Ba", "2a", 0, 0, 0], ["Pt", "4e", 0, 0, 0.3763], ["Zn", "4d", 0, 0.5, 0.25]], "relaxed_in": "r²SCAN", "starting_structure": "a calculated one from the Open Quantum Materials Database"}, "values": {"unscreened_plasma_energy_of_free_electrons_eV": 4.36, "least_unscreened_plasma_energy_over_polarisations_eV": 4.12, "polarisation_of_plasmon_and_onset": "none, as they are those of the mean ε", "lowest_plasmon_eV": 10.9, "interband_onset_eV": null, "reflectance_percent": {"450 nm": 47, "550 nm": 46, "633 nm": 48, "650 nm": 49}, "permittivity_at_633_nm": {"ε1": -0.53, "ε2": 14}, "dip_in_reflectance": {"wavelength_nm": 430, "reflectance_percent": 45}, "interband_ε2": {"0.5 eV": 50, "0.75 eV": 29, "1 eV": 21, "1.25 eV": 20, "1.5 eV": 19, "2 eV": 13, "3 eV": 13, "5 eV": 4.9}, "plasmonic_quality_−ε1/ε2_at_633_nm": 0.04, "colour_CIELAB": {"L*": 74, "a*": 0, "b*": 0, "C*": 0}, "sunlight_absorbed_by_an_opaque_piece_percent": 45, "daylight_through_a_10_nm_film_percent": 32, "width_of_hyperbolic_range_eV": 0.0, "absorption_of_a_small_sphere_in_water_um2_per_um3": {"400 to 700 nm": 17, "700 to 1350 nm": 7.4}, "mean_interband_ε2_from_800_to_2500_nm": 26}, "ground_state": {"method": "r²SCAN", "program": "dft", "energy_above_hull_meV_per_atom": 27, "magnetic_order": "none"}, "notes_on_the_results": {"notes": ["The free electrons' plasma energy is 4.36 eV (4.5 across c and 4.1 along c). The mean ε₁ first rises through zero at 2.01 eV, but with an ε₂ of 13 that is too damped to count as a plasmon. The lowest zero that is sharp, or has little loss, is the plasmon at 10.90 eV.", "The mean ε₂ of the transitions between bands is already over 1 at 0.3 eV, the lowest energy that is looked at, so no onset is given. A clear window, in which it stays under 1 just above the plasmon, is looked for only where the plasmon lies under 5 eV.", "At 633 nm, by axis, ε is 2.3 + 12i across c and −6.2 + 17i along c. Depending on the polarisation, it reflects 42% across c and 59% along c, a contrast of 17 points.", "The absorption of a small sphere of it in water has no strong, clear peak between 0.5 and 5 eV, but rises to 108 μm² per μm³ by 5 eV. The sphere's plasmon needs ε₁ near −3.5 and a small ε₂.", "From 1.62 eV to 3.34 eV, ε₁ is negative for one polarisation and positive for another, and that is the widest of several such stretches. But to count as hyperbolic it has to be larger in size than ε₂ in both, and no such range is 0.05 eV wide. Within that stretch it comes nearest at 2.20 eV, where ε is 4.8 + 13i across c and −5.1 + 14i along c."]}, "run_times": {"this_property": ["r²SCAN single point with independent-particle optics (5 atoms, 576 k-points, 83 bands, k·p interpolation between the k-points): 50 s on 4 vCPUs (AMD EPYC)."]}}